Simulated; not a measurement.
{"formula": "Ta3Pt", "space_group": "Pm-3n", "property": "electric field gradients and quadrupole couplings", "method": {"name": "r²SCAN", "program": "dft", "known_error": "In our tests on 74 crystals, 83 quadrupole couplings of various elements lay typically 10% from the measured ones, and within 25% four times in five, though small ones can be far off."}, "notes": ["The gradients are for atoms at rest. Vzz is the tensor's principal value of largest size. A coupling is the size of eQVzz/h, for the isotope's tabulated quadrupole moment Q (Stone, IAEA, INDC(NDS)-0833, 2021).", "Spin–orbit coupling is left out, which can move the gradients at and beside Ta and Pt. In our tests it moved some heavy elements' by next to nothing, and Bi's in Bi₂Se₃ by over half."], "structure": {"cell": {"a": 5.164}, "sites": [["Ta", "6c", 0.25, 0, 0.5], ["Pt", "2a", 0, 0, 0]], "relaxed_in": "r²SCAN", "starting_structure": "a calculated one from the Alexandria database"}, "values": {"sites": {"Ta": {"Vzz_1e21_V_per_m2": 10.1, "asymmetry": 0.0, "Vzz_axis": "along ⟨100⟩ (towards a neighbouring Ta)", "isotope": "181Ta", "quadrupole_coupling_size_MHz": 775, "highest_NQR_line_MHz": 166}, "Pt": {"Vzz_1e21_V_per_m2": 0.0}}}, "ground_state": {"method": "r²SCAN", "program": "dft", "energy_above_hull_meV_per_atom": 0, "magnetic_order": "none"}, "notes_on_the_results": {"notes": ["Among the atoms of Ta, Vzz lies along 3 different directions.", "By Löwdin's projections, Ta's d orbitals hold 4.12 electrons, and dxy + dx²−y² − (dxz + dyz)/2 − dz² is −0.35, with z along the axis of Vzz. These counts move charge from anions to cations, so they compare only between sites with like neighbours, and to about 0.03 electron. A positive imbalance makes Vzz more positive, but uneven p orbitals, which aren't counted, often outweigh it."]}, "run_times": {"this_property": ["r²SCAN single point with electric field gradients, 2 runs (8 atoms): 8 s (1,372 k-points) and 11 s (2,916 k-points) on 4 vCPUs (AMD EPYC).", "r²SCAN single point (8 atoms, 686 k-points): 9 s on 4 vCPUs (AMD EPYC).", "Together these used 1.9 vCPU-minutes."]}}